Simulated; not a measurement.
{"formula": "Mg2SiSe4", "space_group": "I-42m", "property": "lattice thermal conductivity", "of": {"temperature_K": 600}, "method": {"name": "the phonons' Boltzmann equation with three-phonon, four-phonon and isotope scattering, and wave-like tunnelling between branches, on forces from r²SCAN+rVV10", "program": "The DFT code, phono3py 4.13 and FourPhonon 1.3, with our own scripts for the force constants", "known_error": "In our test of r²SCAN near 300 K on 44 crystals that are bonded in three dimensions, it lay typically 13% above single crystals' measured values and 50% above polycrystals', and one in ten was off by a factor of 2."}, "notes": ["The crystal is taken as perfectly ordered, and any mixing of its elements on one kind of site, as in a solid solution, would usually lower the conductivity, and greatly if their masses differ widely.", "The conductivity is a mean over directions, for the perfect lattice as it is at 0 K, whether or not that survives to this temperature.", "The force constants were fitted to the forces in 148 randomly displaced supercells, with Born charges found by perturbation theory with r²SCAN.", "The strongest bonds set the cubic forces' share, which says little of a loosely held atom.", "The carriers' medians are weighted by the heat that each mode carries, and that of the free path needn't be the product of the other two. These medians follow whichever modes still carry the heat, so more scattering can raise them.", "Branches are counted from the lowest at each wavevector.", "The phonons' mesh has 1,694 wavevectors, and a listed mode's share of the heat is that of all its equivalent wavevectors together. The modes nearest Γ also stand for the longer waves that the mesh misses, so their shares, and those of the lowest frequencies, depend on the mesh. The four-phonon rates are sampled at random, so the lifetime and share of a mode that is scattered mostly that way can be far off.", "Tunnelling between branches is in the conductivity, and is left out of the shares of the heat and of the medians.", "Wavevectors q are in the reciprocal axes of the conventional cell.", "The remaining notes are on the crystal's structure and ground state.", "The gap in r²SCAN+rVV10 is typically 20 to 30% too narrow, by our tests."], "caution": "The crystal's structure or ground state is in some doubt; see the notes after the results.", "values": {"conductivity_W_per_m_K": 2.0, "conductivity_by_axis_W_per_m_K": {"a": 1.8, "b": 1.8, "c": 2.5}, "isotopically_pure_conductivity_W_per_m_K": 2.1, "conductivity_in_100_nm_grains_W_per_m_K": 1.6, "conductivity_by_axis_within_one_100_nm_grain_W_per_m_K": {"a": 1.4, "b": 1.4, "c": 1.9}, "frequency_below_which_heat_is_carried_in_100_nm_grains_cm-1": {"50%": 44, "90%": 131}, "percent_of_heat_by_the_lowest_three_branches_in_100_nm_grains": 66, "lattice_thermal_diffusivity_mm2_per_s": 1.3, "isochoric_heat_capacity_MJ_per_m3_K": 1.52, "heat_carriers": {"median_free_path_nm": 20, "median_speed_km_per_s": 2.0, "median_lifetime_ps": 9.5, "percent_of_heat_capacity_that_carries_half_the_heat": 1.6}, "frequency_below_which_heat_is_carried_cm-1": {"50%": 38, "90%": 117}, "percent_of_heat_by_frequency_cm-1": {"0 to 20": 21, "20 to 40": 32, "40 to 60": 20, "60 to 80": 5, "80 to 100": 7, "100 to 120": 6, "120 to 140": 2, "140 to 160": 2, "over 160": 4}, "percent_of_heat_by_branch": {"1": 30, "2": 25, "3": 19, "4": 1, "5": 3, "6": 5, "7 to 21": 17}, "modes_that_carry_the_most_heat": [{"branch": 3, "at": "q = (1/11, 0, 0)", "equivalent_wavevectors": 4, "frequency_cm-1": 19, "speed_km_per_s": 3.7, "lifetime_ps": 41, "percent_of_heat": 2.9}, {"branch": 3, "at": "q = (1/11, 0, 1/7)", "equivalent_wavevectors": 8, "frequency_cm-1": 28, "speed_km_per_s": 3.8, "lifetime_ps": 22, "percent_of_heat": 2.8}, {"branch": 2, "at": "q = (1/11, 0, 0)", "equivalent_wavevectors": 4, "frequency_cm-1": 12, "speed_km_per_s": 2.4, "lifetime_ps": 79, "percent_of_heat": 2.3}, {"branch": 2, "at": "q = (1/11, 0, 1/7)", "equivalent_wavevectors": 8, "frequency_cm-1": 17, "speed_km_per_s": 2.5, "lifetime_ps": 42, "percent_of_heat": 2.2}, {"branch": 3, "at": "q = (0, 0, 1/7)", "equivalent_wavevectors": 2, "frequency_cm-1": 16, "speed_km_per_s": 3.3, "lifetime_ps": 74, "percent_of_heat": 2.0}, {"branch": 2, "at": "q = (0, 0, 1/7)", "equivalent_wavevectors": 2, "frequency_cm-1": 12, "speed_km_per_s": 2.5, "lifetime_ps": 100, "percent_of_heat": 1.5}, {"branch": 1, "at": "q = (0, 0, 1/7)", "equivalent_wavevectors": 2, "frequency_cm-1": 12, "speed_km_per_s": 2.5, "lifetime_ps": 100, "percent_of_heat": 1.5}, {"branch": 1, "at": "q = (2/11, 1/11, 1/7)", "equivalent_wavevectors": 16, "frequency_cm-1": 22, "speed_km_per_s": 2.3, "lifetime_ps": 22, "percent_of_heat": 1.5}], "heat_capacity_weighted_anharmonic_linewidth_percent_of_frequency": 3.0, "that_linewidth_without_four_phonon_scattering_percent": 1.8, "cubic_forces_at_classical_thermal_displacements_percent_of_harmonic": 25, "four_phonon_percent_of_heat_carrying_phonons_scattering": 21, "tunnelling_percent_of_conductivity": 7}, "structure": {"cell": {"a": 6.131, "c": 9.887}, "sites": [["Mg", "4d", 0, 0.5, 0.25], ["Si", "2a", 0, 0, 0], ["Se", "8i", 0.2298, 0.2298, 0.1111]], "relaxed_in": "r²SCAN+rVV10", "starting_structure": "a calculated one from the Alexandria database"}, "ground_state": {"method": "r²SCAN+rVV10", "program": "dft", "energy_above_hull_meV_per_atom": 53, "magnetic_order": "none"}, "notes_on_the_results": {"notes": ["The conductivity would be 27% higher without four-phonon scattering, and unchanged in the relaxation-time approximation.", "Our own correction for the longest sound waves, which phono3py's mesh samples poorly, gives 9% of the conductivity.", "The grains' walls are taken to scatter every phonon. The conductivity in grains includes 0.14 W/(m K) of tunnelling, which was calculated again with the walls' scattering added to the modes' widths. The values by axis within one grain include tunnelling.", "Tunnelling isn't calculated again for the mean values without four-phonon scattering and with one isotope of each element, but is held at 0.14 W/(m K).", "By the fitted force constants, the lowest optical mode at Γ is 64 cm⁻¹, with 91% of its kinetic energy on Se; and the lowest mode of the waves that double the cell, at q = (1/2, 0, 1/2), is 38 cm⁻¹, with 78% of its kinetic energy on Se and 15% on Mg. Under 40 cm⁻¹ the fit can be off by tens of cm⁻¹, and can hide a weak instability. A mode can be low because its atoms are heavy, so these shares needn't show which atom is held most loosely.", "A separate calculation of its harmonic spectrum, by frozen waves, found no imaginary mode at its own wavevectors.", "The remaining notes are on the crystal's structure and ground state.", "The crystal lies 53 meV per atom above another structure of this formula, one from the Materials Project in space group Pnma."]}, "run_times": {"this_property": ["Drawing of randomly displaced supercells: 1 s on 4 vCPUs (AMD EPYC).", "r²SCAN+rVV10 single point, 108 runs: from 7 s (35 atoms, 2×2×2 k-mesh) to 30 s (35 atoms, 16 k-points) on 16 vCPUs, summing to 26 min.", "r²SCAN+rVV10 single point, 44 runs: from 15 s (21 atoms, 9 k-points) to 30 s (28 atoms, 2×2×2 k-mesh) on 4 vCPUs (Intel Xeon), summing to 16 min.", "r²SCAN DFPT permittivity and Born charges with their ground state (7 atoms, 75 k-points, further k-points of its own for the field's response): 20 s on 4 vCPUs (Intel Xeon).", "phono3py and FourPhonon, phonon Boltzmann transport with three-phonon scattering and randomly sampled four-phonon processes, after a fit of force constants to given forces (7 atoms, 1,694 three-phonon q-points): 4.1 min on 16 vCPUs (AMD EPYC).", "Together these used 9.0 vCPU-hours."]}}